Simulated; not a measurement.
{"material": "amorphous SiO₂/largely crystalline HfO₂ with an oxide layer of 75% Lu and 25% Rb", "family": "dipole layers between amorphous silica and largely crystalline hafnia", "design": {"dopant": "Rb", "codopant": "Lu", "share": 75}, "added_cations_1e14_per_cm2": {"Lu": 5.44, "Rb": 1.81}, "method": "Learned potentials made this structure. NEP89 quenched the two films, and PET-MAD relaxed them, and then, with every mass set to 25 u, melted the middle of the stack at 5000 K, held it at 3200 K for 4.5 ps, cooled it to 1400 K in 9 ps and then to 100 K, and relaxed it. r²SCAN at 500 eV (PAW, Γ point, dipole correction) then relaxed it for up to 12 steps, towards 0.12 eV/Å. Atoms tagged 0 stayed where the potentials put them, and those tagged 2 moved as one body. The undoped stacks' and crystalline oxides' values were calculated beforehand in the DFT code, with the same PAW files. A threshold shift is the vacuum step of a blank, which is the same stack with a layer of HfO₂, less this stack's.", "check_against_measurements": "This method missed its check: for six elements, differences between mean shifts were 0.32 V off, where 0.25 was allowed and predicting no change gives 0.44. That supports a large change's direction, and not its size. The other quantities are unchecked. No measured shift was compared for Lu. No measured shift was compared for Rb.", "limits": "There is no silicon channel, gate metal or fixed charge, and the layer was put at the interface by hand. The potentials have no explicit long-range electrostatics. PET-MAD's energies favour large dipoles more than r²SCAN's do, so it probably exaggerates differences between layers. The slab's free faces can set its gap. The melt's height is fixed by an assumed volume for each oxide, which the added thickness mostly repeats.", "note": "This is one small glass. Its step scatters from glass to glass by 0.6 to 1.2 V, depending on the layer, so only the mean of many is a prediction. A state's shares are as the DFT code divides it among the atoms, and another division would give other shares.", "zero_of_the_shifts": "The blank only adds HfO₂ to HfO₂, which should shift nothing, yet its vacuum step lies 0.26 ± 0.05 V from that of the stack with no layer, for an unknown cause. So the zero of these shifts is unsure by about that much, and those from the blank were mostly more negative than the measured ones.", "threshold_shift_of_all_cells_V": {"mean": -0.663, "standard_error": 0.092, "cells": 127, "mean_from_the_stack_with_no_layer": -0.401}, "r2SCAN": {"vacuum_step_hafnia_less_silica_eV": 0.229, "slab_gap_eV": 3.693, "highest_filled_state_shares": {"Si": 0.0, "O": 0.94, "Hf": 0.04, "Rb": 0.0, "Lu": 0.02}, "lowest_empty_state_shares": {"Si": 0.29, "O": 0.67, "Hf": 0.01, "Rb": 0.01, "Lu": 0.02}, "threshold_shift_V": -1.469, "largest_force_left_eV_per_angstrom": 1.631, "dopants": {"Lu": {"effective_coordination_number": 5.13, "oxygen_bond_angstrom": 2.206, "share_of_its_oxygens_on_Si": 0.54, "share_of_its_oxygens_on_Hf": 0.54}, "Rb": {"effective_coordination_number": 7.82, "oxygen_bond_angstrom": 3.082, "share_of_its_oxygens_on_Si": 1.0, "share_of_its_oxygens_on_Hf": 0.05}}, "Si_O_Si_bridges": 41, "oxygens_on_one_Si": 14, "O_O_bonds": 0}, "structure_from_the_learned_potentials": {"cell_angstrom": [10.5, 10.5, 29.0], "elements": "Si Si O O O O Si Si O Si Si Si O O Si O O O O O Si Si Si O Si Si O O Si Si O Si O O O O O Si Si O O O O O O O O O O O Si O Si O O O Si O O O Si O O O O O O O O Si Si O O O O O Hf Hf Hf O O O Hf O O O O O Hf O Hf O Hf O O O O Hf O O Hf O Hf Hf Hf O O Hf Hf O Hf O O O O O Hf O O O O O Hf Hf Hf O Hf O Hf O O O O O O Hf O O O O O Hf O Hf Rb Lu Lu O Lu O O O O Lu Rb Lu O Lu O O O O", "tags": "111011101000100000101010100111110001000011100110010010100101111001100101112111111212122221212121122212221112112222121112212121122211112222221121111111111111111111", "positions_angstrom": [[1.955, 9.112, 12.488], [8.176, 1.014, 9.19], [1.787, 5.657, 9.468], [2.651, 1.291, 7.158], [2.121, 7.501, 12.269], [6.72, 9.819, 14.913], [5.986, 8.261, 11.25], [8.625, 1.405, 6.048], [6.287, 1.46, 13.495], [2.862, 2.906, 7.088], [1.826, 6.92, 8.441], [10.411, 3.842, 5.998], [4.294, 6.616, 14.593], [6.499, 3.457, 7.322], [7.624, 4.631, 7.366], [4.256, 3.054, 6.167], [7.015, 5.874, 6.542], [8.949, 10.359, 5.626], [6.18, 9.471, 12.29], [7.37, 8.236, 5.5], [9.758, 0.301, 11.867], [3.783, 0.12, 7.195], [2.637, 4.308, 9.9], [3.461, 9.398, 6.164], [6.912, 10.481, 13.423], [7.291, 8.768, 8.706], [8.755, 1.414, 7.691], [7.921, 6.323, 13.541], [0.278, 3.249, 11.505], [8.121, 3.899, 10.15], [10.48, 1.744, 12.081], [3.779, 5.153, 15.187], [2.096, 7.242, 5.295], [6.136, 8.044, 7.816], [7.091, 1.838, 5.562], [10.1, 6.37, 15.098], [9.135, 4.276, 6.911], [0.604, 6.722, 5.782], [6.324, 7.329, 6.352], [3.176, 3.6, 8.547], [2.651, 9.446, 13.892], [0.357, 9.619, 12.212], [7.554, 2.385, 9.857], [7.843, 4.937, 8.929], [9.776, 2.42, 5.416], [7.252, 8.119, 10.2], [1.897, 8.247, 9.396], [1.421, 3.504, 6.581], [3.222, 7.095, 7.618], [9.705, 3.694, 10.358], [3.409, 7.758, 6.14], [8.639, 8.682, 7.747], [6.833, 5.545, 12.597], [4.869, 7.239, 5.631], [4.544, 8.269, 10.47], [10.0, 7.893, 5.517], [8.78, 8.806, 6.098], [2.717, 9.914, 11.216], [7.026, 10.352, 8.954], [7.608, 4.733, 11.431], [8.54, 5.78, 14.978], [5.901, 6.793, 11.986], [1.681, 3.218, 10.67], [5.224, 0.85, 6.971], [3.758, 9.966, 8.656], [0.293, 4.316, 12.679], [3.793, 4.725, 10.896], [0.204, 5.249, 5.162], [0.657, 6.54, 7.4], [3.226, 9.105, 9.909], [5.748, 2.313, 6.45], [9.23, 0.349, 10.28], [1.09, 4.198, 18.221], [6.168, 2.468, 20.141], [7.865, 2.456, 23.833], [3.69, 2.467, 20.04], [7.314, 6.299, 18.301], [4.943, 4.252, 19.67], [4.814, 7.868, 19.634], [3.585, 4.124, 18.148], [4.804, 4.055, 15.697], [2.615, 5.96, 23.827], [10.111, 7.443, 19.73], [10.307, 2.458, 23.776], [3.537, 9.451, 19.88], [7.867, 5.954, 23.828], [2.608, 9.459, 23.83], [10.26, 7.711, 21.819], [9.012, 7.707, 23.406], [6.533, 4.298, 18.245], [6.425, 9.455, 22.306], [0.946, 2.436, 20.159], [9.012, 0.704, 23.408], [0.96, 5.919, 20.17], [7.538, 4.202, 22.016], [9.202, 3.269, 17.841], [6.059, 9.482, 20.233], [3.759, 0.707, 23.406], [5.011, 0.706, 21.821], [7.54, 0.703, 22.02], [2.36, 2.506, 18.567], [5.011, 7.705, 21.819], [3.759, 7.708, 23.403], [3.761, 4.208, 23.407], [10.046, 0.846, 19.734], [7.586, 1.682, 16.288], [0.778, 2.614, 15.447], [1.175, 5.96, 22.3], [7.281, 10.234, 16.807], [6.057, 7.801, 18.035], [6.425, 5.954, 22.305], [7.539, 7.707, 22.018], [5.011, 4.206, 21.823], [10.262, 0.707, 21.82], [8.9, 5.759, 19.545], [10.308, 5.959, 23.773], [2.352, 5.858, 18.313], [8.485, 0.061, 12.86], [3.334, 0.794, 18.09], [2.289, 7.711, 22.012], [2.29, 0.71, 22.014], [0.493, 9.415, 19.963], [6.424, 2.453, 22.306], [7.465, 2.386, 18.53], [1.172, 9.46, 22.3], [7.963, 6.512, 16.311], [4.775, 0.627, 19.685], [10.303, 9.46, 23.775], [1.176, 2.459, 22.302], [2.614, 2.459, 23.832], [5.814, 4.572, 13.296], [6.212, 6.068, 20.115], [8.835, 2.486, 20.138], [8.575, 0.528, 18.432], [5.05, 9.455, 23.773], [9.012, 4.204, 23.403], [5.056, 2.455, 23.78], [5.058, 5.959, 23.779], [7.86, 9.456, 23.838], [2.29, 4.209, 22.016], [3.729, 6.04, 19.771], [10.087, 4.082, 19.586], [10.262, 4.205, 21.817], [9.957, 7.979, 16.541], [10.036, 6.792, 11.379], [3.712, 6.077, 12.468], [6.513, 3.13, 14.833], [0.678, 7.187, 18.043], [9.874, 1.624, 16.501], [3.323, 7.809, 17.794], [9.159, 9.782, 16.18], [2.88, 4.624, 13.891], [0.749, 0.997, 18.09], [3.047, 8.084, 15.58], [3.467, 1.925, 12.807], [2.057, 9.574, 18.309], [2.526, 5.743, 16.157], [0.85, 4.465, 14.695], [6.036, 0.785, 18.089], [8.413, 4.189, 14.951], [8.779, 8.011, 18.294], [1.216, 8.887, 16.289]]}, "structure_after_r2SCAN": {"cell_angstrom": [10.5, 10.5, 29.0], "elements": "Si Si O O O O Si Si O Si Si Si O O Si O O O O O Si Si Si O Si Si O O Si Si O Si O O O O O Si Si O O O O O O O O O O O Si O Si O O O Si O O O Si O O O O O O O O Si Si O O O O O Hf Hf Hf O O O Hf O O O O O Hf O Hf O Hf O O O O Hf O O Hf O Hf Hf Hf O O Hf Hf O Hf O O O O O Hf O O O O O Hf Hf Hf O Hf O Hf O O O O O O Hf O O O O O Hf O Hf Rb Lu Lu O Lu O O O O Lu Rb Lu O Lu O O O O", "tags": "111011101000100000101010100111110001000011100110010010100101111001100101112111111212122221212121122212221112112222121112212121122211112222221121111111111111111111", "positions_angstrom": [[1.885, 9.31, 12.426], [8.159, 1.019, 9.185], [1.771, 5.659, 9.463], [2.651, 1.291, 7.158], [2.068, 7.689, 12.355], [6.558, 9.785, 14.887], [5.917, 8.291, 11.215], [8.625, 1.405, 6.048], [6.132, 1.461, 13.409], [2.862, 2.906, 7.088], [1.826, 6.92, 8.441], [10.411, 3.842, 5.998], [4.255, 6.711, 14.41], [6.499, 3.457, 7.322], [7.624, 4.631, 7.366], [4.256, 3.054, 6.167], [7.015, 5.874, 6.542], [8.949, 10.359, 5.626], [6.114, 9.46, 12.277], [7.37, 8.236, 5.5], [9.651, 0.371, 11.884], [3.783, 0.12, 7.195], [2.61, 4.297, 9.896], [3.461, 9.398, 6.164], [6.783, 10.494, 13.441], [7.291, 8.768, 8.706], [8.755, 1.414, 7.691], [7.812, 6.364, 13.28], [0.223, 3.294, 11.504], [8.088, 3.868, 10.121], [10.374, 1.814, 12.127], [3.622, 5.299, 15.0], [2.096, 7.242, 5.295], [6.136, 8.044, 7.816], [7.091, 1.838, 5.562], [9.877, 6.528, 14.859], [9.135, 4.276, 6.911], [0.604, 6.722, 5.782], [6.324, 7.329, 6.352], [3.176, 3.6, 8.547], [2.696, 9.826, 13.701], [0.26, 9.708, 12.229], [7.503, 2.376, 9.81], [7.843, 4.937, 8.929], [9.776, 2.42, 5.416], [7.211, 8.138, 10.193], [1.854, 8.255, 9.367], [1.421, 3.504, 6.581], [3.222, 7.095, 7.618], [9.669, 3.68, 10.324], [3.409, 7.758, 6.14], [8.639, 8.682, 7.747], [6.695, 5.54, 12.435], [4.869, 7.239, 5.631], [4.441, 8.322, 10.49], [10.0, 7.893, 5.517], [8.78, 8.806, 6.098], [2.56, 10.046, 11.084], [7.026, 10.352, 8.954], [7.507, 4.65, 11.376], [8.381, 5.812, 14.72], [5.795, 6.779, 11.808], [1.632, 3.234, 10.669], [5.224, 0.85, 6.971], [3.758, 9.966, 8.656], [0.223, 4.371, 12.662], [3.788, 4.736, 10.836], [0.204, 5.249, 5.162], [0.657, 6.54, 7.4], [3.151, 9.152, 9.89], [5.748, 2.313, 6.45], [9.212, 0.386, 10.275], [0.624, 4.69, 17.704], [5.691, 2.726, 19.628], [7.416, 2.8, 23.328], [3.219, 2.804, 19.363], [6.904, 6.56, 17.834], [4.493, 4.514, 19.16], [4.435, 8.235, 19.142], [3.131, 4.53, 17.664], [4.575, 4.136, 15.497], [2.166, 6.304, 23.321], [9.667, 7.846, 19.248], [9.858, 2.802, 23.27], [3.114, 9.802, 19.407], [7.418, 6.298, 23.322], [2.16, 9.803, 23.325], [9.812, 8.055, 21.314], [8.563, 8.051, 22.9], [6.175, 4.565, 17.83], [5.976, 9.799, 21.8], [0.547, 2.817, 19.583], [8.564, 1.048, 22.902], [0.513, 6.324, 19.684], [7.089, 4.546, 21.511], [8.932, 3.376, 17.456], [5.659, 9.795, 19.731], [3.31, 1.051, 22.9], [4.562, 1.05, 21.316], [7.091, 1.047, 21.514], [1.849, 2.835, 17.812], [4.563, 8.049, 21.313], [3.31, 8.052, 22.897], [3.312, 4.552, 22.902], [9.649, 1.212, 19.293], [7.307, 1.935, 16.07], [0.983, 2.862, 15.715], [0.727, 6.304, 21.794], [6.998, 9.954, 16.924], [5.823, 8.328, 17.484], [5.976, 6.298, 21.799], [7.09, 8.051, 21.512], [4.562, 4.55, 21.317], [9.814, 1.051, 21.314], [8.514, 6.124, 18.96], [9.859, 6.303, 23.267], [1.959, 6.236, 17.973], [8.368, 0.126, 12.852], [2.899, 1.115, 17.519], [1.84, 8.055, 21.506], [1.841, 1.054, 21.509], [0.101, 9.762, 19.537], [5.975, 2.797, 21.8], [7.074, 2.576, 18.058], [0.724, 9.804, 21.795], [7.559, 6.477, 15.923], [4.304, 0.997, 19.149], [9.854, 9.804, 23.27], [0.727, 2.803, 21.797], [2.165, 2.803, 23.326], [5.64, 4.628, 13.143], [5.79, 6.47, 19.57], [8.392, 2.822, 19.716], [8.103, 0.65, 18.231], [4.601, 9.799, 23.268], [8.563, 4.548, 22.898], [4.607, 2.799, 23.274], [4.609, 6.303, 23.273], [7.412, 9.8, 23.333], [1.841, 4.553, 21.511], [3.33, 6.364, 19.384], [9.666, 4.404, 19.111], [9.813, 4.549, 21.312], [9.795, 8.339, 16.016], [9.98, 6.867, 11.386], [3.632, 6.162, 12.331], [6.351, 3.188, 14.682], [0.372, 7.739, 17.651], [9.512, 1.848, 16.011], [3.056, 8.115, 17.415], [8.954, 10.115, 15.878], [2.719, 4.762, 13.716], [0.306, 1.186, 17.625], [3.005, 8.303, 15.239], [3.329, 1.991, 13.0], [1.653, 9.89, 17.839], [2.298, 6.048, 15.803], [0.747, 4.665, 14.716], [5.644, 0.912, 17.622], [8.412, 4.206, 14.674], [8.355, 8.413, 17.712], [1.046, 9.082, 15.682]]}, "run_times": ["melt and quench of 2 cells with the learned potential PET-MAD, 64 runs (162 atoms): 2,003 to 5,338 s each on 4 vCPUs (AMD EPYC, Intel Xeon).", "r²SCAN relaxation, 128 runs (162 atoms): 145 to 901 s each on 16 vCPUs (AMD EPYC, Intel Xeon).", "HSE06 single point, 4 runs (162 atoms): 586 to 920 s each on 16 vCPUs (AMD EPYC, Intel Xeon)."]}